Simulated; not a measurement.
{"material": "HfO2 with Ga on 9.38% of the cation sites and P on 9.38% of the cation sites, stress-free", "wanted": "its permittivity, stiffness and piezoelectric constants", "series": ["Fluorite oxides with 3 Ga on cation sites and 3 P on cation sites, in a cell of 32 formula units, stress-free: the host changes", "HfO2 with 3 X on cation sites and 3 P on cation sites, in a cell of 32 formula units, stress-free: the element X changes", "HfO2 with n Ga on cation sites and n P on cation sites, in a cell of 32 formula units, stress-free: the number n changes"], "method": "Plane-wave PAW DFT in our DFT code, at 0 K, in a neutral periodic cell of 32 formula units, Hf26Ga3P3O64, with a smooth cutoff centred at 570 eV (510 in HSE06). Structures were searched with the learned potential PET-MAD, and relaxed on the forces of r²SCAN+rVV10. The cations are in one fixed quasi-random arrangement. The search for the tetragonal phase leans against forms in which Hf and Zr lose their eighth bond, so such a form can lie lower. The cell's edges are relaxed and its angles held, but for the monoclinic one. Values in r²SCAN, PBEsol, LDA and HSE06 are each relaxed again in that functional, on its own lattice. Gaps are between the last filled and the first empty level on four k-points that include Γ, after a search for lower electronic states. Optical permittivities and Born charges are by perturbation theory, on k-points that our DFT code refines. The ions' harmonic response, the stiffness and the Berry phases are by finite differences on the k-point (¼, ¼, ¼), and in HSE06 on those four points.", "definitions": "Permittivities are relative and at fixed strain, stiffnesses are at fixed field, and piezoelectric constants are the proper ones. All are those of one domain, with no part from moving walls, hopping defects or a change of phase. Axes 1, 2 and 3 are x, y and z, which lie along or near each cell's a, b and c. In the polar phase a is the long axis, and c points along the polarisation as counted from the fluorite structure. The tetragonal phase has a cell like the fluorite's, and its fourfold axis is that of its largest shift, which is usually a. d33f is along c, with the plane across it clamped. A mean is a third of the trace. The effective polar frequency is that at which one vibration with all the Born charges' strength would give the ions' part of the permittivity. The shifts are means along axis 3, for a field or a strain along it, and linearity is tested only there. Coordinations are Hoppe's effective ones.", "known_errors": ["Mean errors of r²SCAN+rVV10 against measurements at room temperature, with marks that were set beforehand: monoclinic and polar fluorites' static permittivity, 17% on 4 values (mark 25%); bulk yttria-stabilised zirconia's static permittivity, 21% on 4 values (mark 20%) and 44% on 1 change with doping, which misses; doped tetragonal and cubic films' static permittivity, 41% on 6 values (mark 25%), which misses; yttria-stabilised zirconia's optical permittivity, 9% on 1 value (mark 10%).", "For HfO2 and its alloys alone, the sizes were off by these amounts: static permittivity −31 to +145% (8 values).", "For ZrO2 and its alloys alone, the sizes were off by these amounts: static permittivity −11 to +27% (6 values); optical permittivity +9% (1 value).", "Laboratories differ by up to about half on these permittivities. Stiffnesses, piezoelectric constants, strained films and uncompensated vacancies weren't checked against measurements.", "Against denser k-meshes, in one or two doped cells, the semilocal permittivities, stiffnesses and e33 moved by 0.2% at most, and the shears' e by under 2%, but the one k-point splits tetragonal HfO2's two equal principal values by up to 6%.", "In 16 polar cells VASP, along our DFT code's patterns of shifts, differed on average by 2.9% in the ions' part of ε33, 3.7% in e33 and 0.6% in C33.", "In 3 doped hafnias, the standard deviation between two or three quasi-random arrangements was 0 to 2% in the monoclinic phase's mean static permittivity, 1 to 5% in the polar one's, 18 to 39% in the tetragonal one's and 7 to 43% in e33.", "In 5 doped zirconias, the standard deviation between two or three quasi-random arrangements was 0 to 1% in the monoclinic phase's mean static permittivity, 1 to 10% in the polar one's, 2 to 7% in the tetragonal one's and 3 to 32% in e33."], "phases": {"polar orthorhombic (Pca2₁)": {"not_found": "It distorted past our own limits for counting it as that phase, or changed its variant. It ended 0.38 Å rms from the pure polar phase, with 7 atoms over 0.7 Å from its sites, and 42% of the way to the Pbcn phase."}, "tetragonal (P4₂/nmc)": {"not_found": "It distorted past our own limits for counting it as that phase. It ended 0.45 Å rms from the pure tetragonal phase, with 12 atoms over 0.7 Å from its sites, and 19% of the way to the monoclinic phase."}, "monoclinic (P2₁/c)": {"mean_static_permittivity": {"r²SCAN+rVV10": 16.9, "r²SCAN": 17.5, "PBEsol": 17.8, "LDA": 16.8, "HSE06": 17.2}, "static_permittivity's_principal_values": {"r²SCAN+rVV10": [14.5, 16.1, 20.1], "r²SCAN": [14.9, 16.6, 21.0], "PBEsol": [15.4, 17.1, 21.0], "LDA": [14.6, 16.3, 19.4], "HSE06": [14.6, 16.1, 20.7]}, "mean_optical_permittivity": {"r²SCAN+rVV10": 4.32, "r²SCAN": 4.3, "PBEsol": 4.68, "LDA": 4.71, "HSE06": 4.04}, "Hill_bulk_and_shear_moduli_GPa": {"r²SCAN+rVV10": [187, 82]}, "gap_eV": {"r²SCAN+rVV10": 4.36, "r²SCAN": 4.38, "PBEsol": 3.74, "LDA": 3.71, "HSE06": 5.54}, "lattice_constants_A": {"r²SCAN+rVV10": [5.333, 5.167, 5.063], "r²SCAN": [5.352, 5.185, 5.075], "PBEsol": [5.332, 5.169, 5.075], "LDA": [5.278, 5.117, 5.035], "HSE06": [5.356, 5.197, 5.079]}, "what_explains_them_in_r²SCAN+rVV10": {"angles_deg": [90.0, 90.0, 101.0], "volume_per_cation_site_A3": 34.24, "density_g_per_cm3": 9.044, "by_element": {"Ga": {"coordination": 5.1, "bond_A": 1.972, "bader_charge_e": 2.01, "mean_born_charge_e": 3.45, "shift_against_O_pm_per_MV_per_cm": 0.7}, "Hf": {"coordination": 6.3, "bond_A": 2.109, "bader_charge_e": 2.72, "mean_born_charge_e": 5.09, "shift_against_O_pm_per_MV_per_cm": 0.55}, "P": {"coordination": 4.0, "bond_A": 1.552, "bader_charge_e": 3.87, "mean_born_charge_e": 4.07, "shift_against_O_pm_per_MV_per_cm": 0.1}, "O": {"coordination": 2.8, "bond_A": 1.988, "bader_charge_e": -1.38, "mean_born_charge_e": -2.42}}, "largest_shear_stress_that_the_held_shape_leaves_GPa": 4.4, "effective_polar_frequency_per_cm": 341, "ions'_part_of_the_permittivity_33": {"linear": 12.8, "between fields of ±1 MV/cm": 12.8}}}}, "changes": {"from": "HfO2, stress-free", "the monoclinic phase's mean static permittivity": {"r²SCAN+rVV10": -0.4, "r²SCAN": -0.1, "PBEsol": -0.4, "LDA": -0.7, "HSE06": 0.2, "methods_agree_on_the_sign": "too close to tell"}}, "r²SCAN+rVV10_structure_of_the_monoclinic_phase": {"cell_A": [[10.618, -1.014, 0.0], [-1.005, 10.285, 0.0], [0.0, 0.0, 10.126]], "fractional_positions": {"Ga": "0.9642 0.9926 0.9953; 0.5319 0.2403 0.2712; 0.5071 0.4827 0.5206", "Hf": "0.9709 0.9996 0.5145; 0.0199 0.2289 0.2691; 0.0296 0.2363 0.7801; 0.9914 0.5318 0.0201; 0.9901 0.5022 0.5289; 0.0087 0.7570 0.2466; 0.0208 0.7369 0.7643; 0.2280 0.0262 0.2230; 0.2282 0.0105 0.7336; 0.2796 0.2434 0.9879; 0.2832 0.2394 0.4920; 0.2502 0.5167 0.7366; 0.2684 0.7340 0.9853; 0.2417 0.7448 0.4578; 0.4810 0.0269 0.0291; 0.4665 0.0143 0.5071; 0.5280 0.2384 0.7822; 0.4925 0.5356 0.0222; 0.5133 0.7421 0.2632; 0.7302 0.0133 0.2215; 0.7336 0.0119 0.7291; 0.7817 0.2339 0.9833; 0.7757 0.2284 0.4854; 0.7364 0.5087 0.7291; 0.7640 0.7284 0.9756; 0.7477 0.7254 0.4682", "P": "0.2360 0.4588 0.2448; 0.5069 0.8042 0.7661; 0.7352 0.4533 0.2380", "O": "0.1617 0.1845 0.1418; 0.1055 0.1071 0.3848; 0.1471 0.1544 0.6356; 0.1087 0.0987 0.8945; 0.1013 0.4336 0.1748; 0.2046 0.3487 0.3513; 0.0740 0.4007 0.6613; 0.2073 0.3430 0.8482; 0.1264 0.6755 0.1134; 0.0633 0.6295 0.3848; 0.1563 0.6432 0.6209; 0.1194 0.6005 0.8716; 0.0477 0.9347 0.1435; 0.1766 0.8611 0.3341; 0.0556 0.9024 0.6460; 0.1845 0.8472 0.8475; 0.4028 0.1609 0.1443; 0.3428 0.0905 0.3866; 0.3926 0.1474 0.6340; 0.3620 0.1074 0.8803; 0.3296 0.4203 0.1411; 0.4589 0.3284 0.4062; 0.3349 0.4310 0.5872; 0.4579 0.3460 0.9303; 0.3988 0.6813 0.1110; 0.2910 0.5852 0.3213; 0.4270 0.6881 0.6960; 0.3491 0.5758 0.9031; 0.3052 0.9189 0.0872; 0.4237 0.8360 0.4036; 0.2937 0.9026 0.5891; 0.4355 0.8539 0.8837; 0.6437 0.1640 0.1242; 0.6051 0.1059 0.3738; 0.6453 0.1414 0.6255; 0.6172 0.0919 0.8809; 0.6010 0.4324 0.1725; 0.7083 0.3382 0.3386; 0.5667 0.3863 0.6574; 0.7067 0.3379 0.8492; 0.6295 0.6790 0.1159; 0.5605 0.6114 0.3930; 0.6491 0.6207 0.6132; 0.6344 0.5754 0.8884; 0.5520 0.9199 0.1576; 0.6849 0.8493 0.3401; 0.5399 0.9170 0.6632; 0.6475 0.8178 0.8213; 0.8924 0.1545 0.1281; 0.8586 0.0963 0.3718; 0.8932 0.1412 0.6267; 0.8641 0.1038 0.8701; 0.8273 0.4152 0.1304; 0.9519 0.3431 0.4038; 0.8172 0.3937 0.5970; 0.9586 0.3479 0.9264; 0.8926 0.6700 0.0994; 0.7953 0.5757 0.3190; 0.8952 0.6430 0.6117; 0.8785 0.5954 0.8652; 0.7952 0.9148 0.0705; 0.9230 0.8363 0.3966; 0.7898 0.8956 0.5896; 0.9192 0.8492 0.8729"}}, "run_times": ["one phase's search with PET-MAD, and its r²SCAN+rVV10 relaxations in our DFT code, 6 runs (96 atoms): 526 to 2,069 s each on 8 vCPUs (AMD EPYC, Intel Xeon).", "r²SCAN+rVV10 relaxations and responses to fields and strains, for 1 phase, in our DFT code (96 atoms): 3,244 s on 16 vCPUs (Intel Xeon).", "the phases relaxed again in r²SCAN, in our DFT code, with steps from PET-MAD (96 atoms): 83 s on 8 vCPUs (Intel Xeon).", "r²SCAN relaxations and responses to fields and strains, for 1 phase, in our DFT code (96 atoms): 840 s on 16 vCPUs (AMD EPYC).", "the phases relaxed again in PBEsol, in our DFT code, with steps from PET-MAD (96 atoms): 73 s on 8 vCPUs (Intel Xeon).", "PBEsol relaxations and responses to fields and strains, for 1 phase, in our DFT code (96 atoms): 492 s on 16 vCPUs (Intel Xeon).", "the phases relaxed again in LDA, in our DFT code, with steps from PET-MAD (96 atoms): 111 s on 8 vCPUs (Intel Xeon).", "LDA relaxations and responses to fields and strains, for 1 phase, in our DFT code (96 atoms): 538 s on 16 vCPUs (Intel Xeon).", "HSE06 relaxations and responses to fields and strains, for 1 phase, in our DFT code (96 atoms): 10,712 s on 16 vCPUs (Intel Xeon)."]}